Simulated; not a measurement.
{"formula": "Rb2Pu(BO3)2", "space_group": "R-3m", "property": "band gap", "method": {"name": "HSE06, without phonons or spin–orbit coupling", "program": "dft", "known_error": "We have no test on such magnets, and in our tests on four magnetic dioxides of actinides HSE06 missed the measured gap by 0.3 eV on average."}, "notes": ["The least direct gap is taken within one spin.", "Spin–orbit coupling, which is left out, splits a partly filled f shell, and may change this gap markedly.", "Coordinates of k are in the reciprocal axes of the conventional cell.", "The remaining notes are on the crystal's structure and ground state.", "A partly filled 5f shell has several states in r²SCAN, and a calculation can end in one that is up to 0.1 eV per atom above the lowest, with another gap and another ranking of the magnetic orders.", "r²SCAN puts the filled 5f levels of plutonium too high and the empty ones too low, so the real gap may be much wider than r²SCAN's, as it was by 1.5 to 2 eV in our tests of three dioxides.", "r²SCAN can choose the wrong magnetic order, or give one to a crystal that really has none."], "caution": "The crystal's structure or ground state is in some doubt; see the notes after the results.", "values": {"band_gap_eV": 2.8, "gap_type": "indirect, but nearly direct", "valence_top_at": "zone-boundary point k = (0, 0, 1.5)", "conduction_bottom_at": "zone-boundary point k = (0.5, 0, 0.5)", "least_direct_gap_eV": 2.82, "least_direct_gap_at": "zone-boundary point k = (0, 0, 1.5)", "band_gap_with_spin_orbit_eV": null}, "structure": {"cell": {"a": 5.526, "c": 18.677}, "sites": [["Rb", "6c", 0, 0, 0.2095], ["Pu", "3a", 0, 0, 0], ["B", "6c", 0, 0, 0.4029], ["O", "18h", 0.1442, 0.8558, 0.5964]], "relaxed_in": "r²SCAN", "starting_structure": "a calculated one from the Alexandria database"}, "ground_state": {"method": "r²SCAN", "program": "dft", "energy_above_hull_meV_per_atom": 28, "band_gap_eV": 1.07, "band_gap_with_spin_orbit_eV": 0.93, "magnetic_order": "ferromagnetic", "kind_of_order_is_decided_in_this_method": false}, "notes_on_the_results": {"notes": ["Both edges belong to the majority spin.", "HSE06 with spin–orbit coupling isn't set up here for magnets. The change that the coupling makes in r²SCAN would leave a gap of 2.66 eV, but what it does to this partly filled shell there needn't hold in HSE06.", "The remaining notes are on the crystal's structure and ground state.", "The ground state's moments on plutonium are the spins alone, without the orbital moments that spin–orbit coupling brings. The real moments on plutonium, and their order, may be quite different, or they may vanish.", "The magnetic order is undecided, since an order that lay near or below parallel spins in rougher runs has no final run on this structure.", "A distortion to a lower symmetry strains the crystal by up to 0.4% and shifts atoms by up to 0.02 Å, which is averaged out in the structure that is given."]}, "run_times": {"this_property": ["HSE06 single point with band energies, 2 runs (11 atoms, 48 k-points, bands at 5 k-points, spin-polarised): 3.7 to 4.6 min each on 16 vCPUs (Intel Xeon).", "PBEsol+U single point, 2 runs (11 atoms, 16 k-points, spin-polarised): 9 to 13 s each on 4 vCPUs (Intel Xeon).", "PBEsol+U search for the lowest filling of the orbitals (11 atoms, 16 k-points, spin-polarised, light settings): 55 s on 4 vCPUs (Intel Xeon).", "Together these used 2.3 vCPU-hours."]}}